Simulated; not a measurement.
{"material": "amorphous Si₀.₈Al₀.₂N₁.₂₇ on GaN", "family": "amorphous insulators on GaN and silicon carbide", "design": {"channel": "GaN", "host": "Si", "guest": "Al", "share": 0.2, "nitrogen": 1}, "what": "one periodic stack of amorphous Si₀.₈Al₀.₂N₁.₂₇ and GaN(0001), with two interfaces", "formula": "Al13Ga120H18N207Si51", "method": "Quenched from the melt with the learned potential PET-MAD, and partly relaxed in r²SCAN with the channel's inner planes held. The barriers use this stack's line-up, HSE06 edges for the channel, and dielectric-dependent PBE0 edges for the vibrating glass. The channel is two mirrored halves, whose backs are capped with hydrogen and face each other across a gap.", "check_against_measurements": {"summary": "Barriers for holes were compared with 18 photoemission values from three groups, mostly of simple oxides on GaN. A change of insulator within one group's values was 0.63 eV off, against 1.03 eV for predicting no change, but among the metal oxides alone it was hardly better than predicting no change. Barriers for electrons failed the same check (1.6 eV off, no better than no change), and oxynitrides, the interface's own dipole and the other properties are unchecked.", "properties": {"barrier for holes": {"bar": "missed, with an error in a change of 0.63 eV, where 0.5 was allowed and predicting no change gives 1.03", "least_change_taken_as_resolved": "0.65 eV"}}, "failed": {"barrier for electrons": "an error in a change of 1.63 eV, against a bar of 0.50 and 1.60 for predicting no change"}}, "known_limit": "Against 12 measured cases on GaN and SiC, ten of this method's conduction edges were within about 0.8 eV, as often high as low. MgO's was about 3 eV too low, and that of an oxide of Al and Ti 1.5 eV too high. So a change in the barrier for electrons between insulators was no better than predicting none.", "caveats": ["By our own rule, a cell is partly crystallised if its cations' strongest Bragg peak is over half a perfect crystal's. Glassy ones have 0.15 to 0.4 of it, and some lie between.", "The hybrid's gaps of these glasses can miss those of real films by about 2 eV either way. Silica's is 9.9 eV against a measured 8.9 (Afanas'ev and Stesmans, 2000), and MgO's barriers on GaN are 2.3 eV for holes and 0.1 for electrons, against a measured 1.2 and 2.8 (Supardan and colleagues, 2019)."], "against_photoemission": "This very pair wasn't compared. In the check's Si₃N₄ on GaN, the barrier for holes is 0.53 eV above one group's measured value. This design may miss by another amount.", "quench_ps": 13.8, "partly_crystallised": false, "strongest_bragg_peak_of_the_cations": 0.256, "barriers_ev": {"electrons": 1.472, "holes": 0.278}, "r2scan_gap_at_one_k_point_ev": 1.383, "largest_force_left_ev_angstrom": 0.079, "structure_from_learned_potential": {"lattice_angstrom": [[9.567, 5.524, 0.0], [-9.567, 5.524, 0.0], [0.0, 0.0, 47.795]], "sites_fractional": [["Ga", 0.9935, 0.492, 0.5869], ["Ga", 0.1554, 0.8144, 0.5869], ["Ga", 0.994, 0.9886, 0.5839], ["Ga", 0.163, 0.3246, 0.5847], ["Ga", 0.3277, 0.6514, 0.5871], ["Ga", 0.3252, 0.1515, 0.5896], ["Ga", 0.4903, 0.482, 0.5878], ["Ga", 0.6556, 0.8137, 0.5877], ["Ga", 0.4984, 0.9816, 0.5884], ["Ga", 0.6645, 0.3113, 0.5914], ["Ga", 0.8214, 0.6527, 0.5858], ["Ga", 0.8337, 0.1563, 0.5883], ["N", 0.1626, 0.6546, 0.5736], ["N", 0.3285, 0.9845, 0.5754], ["N", 0.1631, 0.1549, 0.5726], ["N", 0.3305, 0.4882, 0.5721], ["N", 0.4945, 0.8176, 0.5731], ["N", 0.4971, 0.3156, 0.5765], ["N", 0.656, 0.6514, 0.5732], ["N", 0.823, 0.9845, 0.5743], ["N", 0.6635, 0.1508, 0.574], ["N", 0.8209, 0.4849, 0.5739], ["N", 0.9907, 0.8197, 0.5723], ["N", 0.9957, 0.3267, 0.5727], ["Ga", 0.1665, 0.6651, 0.5327], ["Ga", 0.3333, 0.9982, 0.5338], ["Ga", 0.1675, 0.1659, 0.5322], ["Ga", 0.3337, 0.4992, 0.5322], ["Ga", 0.4996, 0.8319, 0.5327], ["Ga", 0.5004, 0.3305, 0.5342], ["Ga", 0.6652, 0.6651, 0.5326], ["Ga", 0.8311, 0.9985, 0.5329], ["Ga", 0.6664, 0.1651, 0.5335], ["Ga", 0.8309, 0.4971, 0.5331], ["Ga", 0.9991, 0.8315, 0.532], ["Ga", 0.9993, 0.3328, 0.5325], ["N", 0.0, 0.5, 0.5193], ["N", 0.1667, 0.8333, 0.5193], ["N", 0.0, 0.0, 0.5193], ["N", 0.1667, 0.3333, 0.5193], ["N", 0.3333, 0.6667, 0.5193], ["N", 0.3333, 0.1667, 0.5193], ["N", 0.5, 0.5, 0.5193], ["N", 0.6667, 0.8333, 0.5193], ["N", 0.5, 0.0, 0.5193], ["N", 0.6667, 0.3333, 0.5193], ["N", 0.8333, 0.6667, 0.5193], ["N", 0.8333, 0.1667, 0.5193], ["Ga", 0.0, 0.5, 0.4784], ["Ga", 0.1667, 0.8333, 0.4784], ["Ga", 0.0, 0.0, 0.4784], ["Ga", 0.1667, 0.3333, 0.4784], ["Ga", 0.3333, 0.6667, 0.4784], ["Ga", 0.3333, 0.1667, 0.4784], ["Ga", 0.5, 0.5, 0.4784], ["Ga", 0.6667, 0.8333, 0.4784], ["Ga", 0.5, 0.0, 0.4784], ["Ga", 0.6667, 0.3333, 0.4784], ["Ga", 0.8333, 0.6667, 0.4784], ["Ga", 0.8333, 0.1667, 0.4784], ["N", 0.1667, 0.6667, 0.465], ["N", 0.3333, 1.0, 0.465], ["N", 0.1667, 0.1667, 0.465], ["N", 0.3333, 0.5, 0.465], ["N", 0.5, 0.8333, 0.465], ["N", 0.5, 0.3333, 0.465], ["N", 0.6667, 0.6667, 0.465], ["N", 0.8333, 1.0, 0.465], ["N", 0.6667, 0.1667, 0.465], ["N", 0.8333, 0.5, 0.465], ["N", 0.0, 0.8333, 0.465], ["N", 1.0, 0.3333, 0.465], ["Ga", 0.1667, 0.6667, 0.424], ["Ga", 0.3333, 1.0, 0.424], ["Ga", 0.1667, 0.1667, 0.424], ["Ga", 0.3333, 0.5, 0.424], ["Ga", 0.5, 0.8333, 0.424], ["Ga", 0.5, 0.3333, 0.424], ["Ga", 0.6667, 0.6667, 0.424], ["Ga", 0.8333, 1.0, 0.424], ["Ga", 0.6667, 0.1667, 0.424], ["Ga", 0.8333, 0.5, 0.424], ["Ga", 0.0, 0.8333, 0.424], ["Ga", 1.0, 0.3333, 0.424], ["N", 0.0, 0.5, 0.4106], ["N", 0.1667, 0.8333, 0.4106], ["N", 0.0, 0.0, 0.4106], ["N", 0.1667, 0.3333, 0.4106], ["N", 0.3333, 0.6667, 0.4106], ["N", 0.3333, 0.1667, 0.4106], ["N", 0.5, 0.5, 0.4106], ["N", 0.6667, 0.8333, 0.4106], ["N", 0.5, 0.0, 0.4106], ["N", 0.6667, 0.3333, 0.4106], ["N", 0.8333, 0.6667, 0.4106], ["N", 0.8333, 0.1667, 0.4106], ["Ga", 0.0, 0.5, 0.3697], ["Ga", 0.1667, 0.8333, 0.3697], ["Ga", 0.0, 0.0, 0.3697], ["Ga", 0.1667, 0.3333, 0.3697], ["Ga", 0.3333, 0.6667, 0.3697], ["Ga", 0.3333, 0.1667, 0.3697], ["Ga", 0.5, 0.5, 0.3697], ["Ga", 0.6667, 0.8333, 0.3697], ["Ga", 0.5, 0.0, 0.3697], ["Ga", 0.6667, 0.3333, 0.3697], ["Ga", 0.8333, 0.6667, 0.3697], ["Ga", 0.8333, 0.1667, 0.3697], ["N", 0.1667, 0.6667, 0.3563], ["N", 0.3333, 1.0, 0.3563], ["N", 0.1667, 0.1667, 0.3563], ["N", 0.3333, 0.5, 0.3563], ["N", 0.5, 0.8333, 0.3563], ["N", 0.5, 0.3333, 0.3563], ["N", 0.6667, 0.6667, 0.3563], ["N", 0.8333, 1.0, 0.3563], ["N", 0.6667, 0.1667, 0.3563], ["N", 0.8333, 0.5, 0.3563], ["N", 0.0, 0.8333, 0.3563], ["N", 1.0, 0.3333, 0.3563], ["H", 0.3333, 1.0, 0.3349], ["H", 0.1667, 0.1667, 0.3349], ["H", 0.3333, 0.5, 0.3349], ["H", 0.5, 0.8333, 0.3349], ["H", 0.6667, 0.6667, 0.3349], ["H", 0.6667, 0.1667, 0.3349], ["H", 0.8333, 0.5, 0.3349], ["H", 0.0, 0.8333, 0.3349], ["H", 1.0, 0.3333, 0.3349], ["Ga", 0.0143, 0.5155, 0.9998], ["Ga", 0.1694, 0.8385, 0.9999], ["Ga", 0.0018, 0.0121, 0.9977], ["Ga", 0.1754, 0.3427, 0.9991], ["Ga", 0.3468, 0.683, 0.0001], ["Ga", 0.3359, 0.1806, 0.0003], ["Ga", 0.5075, 0.5144, 0.9957], ["Ga", 0.6758, 0.8531, 0.0], ["Ga", 0.5091, 0.0167, 0.0036], ["Ga", 0.6767, 0.3549, 0.0008], ["Ga", 0.8432, 0.6813, 0.999], ["Ga", 0.8457, 0.1857, 0.0024], ["N", 0.1781, 0.6807, 0.0143], ["N", 0.3361, 0.0109, 0.0131], ["N", 0.1682, 0.1741, 0.0134], ["N", 0.3422, 0.5114, 0.0117], ["N", 0.5088, 0.8486, 0.0151], ["N", 0.5036, 0.3461, 0.0129], ["N", 0.6725, 0.6804, 0.012], ["N", 0.8419, 0.0156, 0.0146], ["N", 0.6761, 0.1845, 0.0139], ["N", 0.8474, 0.5168, 0.0139], ["N", 0.0079, 0.8476, 0.0123], ["N", 0.0128, 0.3485, 0.0144], ["Ga", 0.1681, 0.6681, 0.0545], ["Ga", 0.3325, 0.0008, 0.0545], ["Ga", 0.1659, 0.167, 0.0541], ["Ga", 0.3352, 0.5013, 0.0533], ["Ga", 0.5011, 0.8342, 0.0551], ["Ga", 0.5002, 0.3354, 0.0539], ["Ga", 0.6669, 0.6679, 0.0532], ["Ga", 0.8345, 0.0012, 0.0546], ["Ga", 0.6687, 0.1694, 0.0549], ["Ga", 0.836, 0.5027, 0.0543], ["Ga", 0.0006, 0.8353, 0.0537], ["Ga", 0.0025, 0.3357, 0.0547], ["N", 0.0, 0.5, 0.0677], ["N", 0.1667, 0.8333, 0.0677], ["N", 0.0, 0.0, 0.0677], ["N", 0.1667, 0.3333, 0.0677], ["N", 0.3333, 0.6667, 0.0677], ["N", 0.3333, 0.1667, 0.0677], ["N", 0.5, 0.5, 0.0677], ["N", 0.6667, 0.8333, 0.0677], ["N", 0.5, 0.0, 0.0677], ["N", 0.6667, 0.3333, 0.0677], ["N", 0.8333, 0.6667, 0.0677], ["N", 0.8333, 0.1667, 0.0677], ["Ga", 0.0, 0.5, 0.1087], ["Ga", 0.1667, 0.8333, 0.1087], ["Ga", 0.0, 0.0, 0.1087], ["Ga", 0.1667, 0.3333, 0.1087], ["Ga", 0.3333, 0.6667, 0.1087], ["Ga", 0.3333, 0.1667, 0.1087], ["Ga", 0.5, 0.5, 0.1087], ["Ga", 0.6667, 0.8333, 0.1087], ["Ga", 0.5, 0.0, 0.1087], ["Ga", 0.6667, 0.3333, 0.1087], ["Ga", 0.8333, 0.6667, 0.1087], ["Ga", 0.8333, 0.1667, 0.1087], ["N", 0.1667, 0.6667, 0.1221], ["N", 0.3333, 1.0, 0.1221], ["N", 0.1667, 0.1667, 0.1221], ["N", 0.3333, 0.5, 0.1221], ["N", 0.5, 0.8333, 0.1221], ["N", 0.5, 0.3333, 0.1221], ["N", 0.6667, 0.6667, 0.1221], ["N", 0.8333, 1.0, 0.1221], ["N", 0.6667, 0.1667, 0.1221], ["N", 0.8333, 0.5, 0.1221], ["N", 0.0, 0.8333, 0.1221], ["N", 1.0, 0.3333, 0.1221], ["Ga", 0.1667, 0.6667, 0.163], ["Ga", 0.3333, 1.0, 0.163], ["Ga", 0.1667, 0.1667, 0.163], ["Ga", 0.3333, 0.5, 0.163], ["Ga", 0.5, 0.8333, 0.163], ["Ga", 0.5, 0.3333, 0.163], ["Ga", 0.6667, 0.6667, 0.163], ["Ga", 0.8333, 1.0, 0.163], ["Ga", 0.6667, 0.1667, 0.163], ["Ga", 0.8333, 0.5, 0.163], ["Ga", 0.0, 0.8333, 0.163], ["Ga", 1.0, 0.3333, 0.163], ["N", 0.0, 0.5, 0.1764], ["N", 0.1667, 0.8333, 0.1764], ["N", 0.0, 0.0, 0.1764], ["N", 0.1667, 0.3333, 0.1764], ["N", 0.3333, 0.6667, 0.1764], ["N", 0.3333, 0.1667, 0.1764], ["N", 0.5, 0.5, 0.1764], ["N", 0.6667, 0.8333, 0.1764], ["N", 0.5, 0.0, 0.1764], ["N", 0.6667, 0.3333, 0.1764], ["N", 0.8333, 0.6667, 0.1764], ["N", 0.8333, 0.1667, 0.1764], ["Ga", 0.0, 0.5, 0.2174], ["Ga", 0.1667, 0.8333, 0.2174], ["Ga", 0.0, 0.0, 0.2174], ["Ga", 0.1667, 0.3333, 0.2174], ["Ga", 0.3333, 0.6667, 0.2174], ["Ga", 0.3333, 0.1667, 0.2174], ["Ga", 0.5, 0.5, 0.2174], ["Ga", 0.6667, 0.8333, 0.2174], ["Ga", 0.5, 0.0, 0.2174], ["Ga", 0.6667, 0.3333, 0.2174], ["Ga", 0.8333, 0.6667, 0.2174], ["Ga", 0.8333, 0.1667, 0.2174], ["N", 0.1667, 0.6667, 0.2308], ["N", 0.3333, 1.0, 0.2308], ["N", 0.1667, 0.1667, 0.2308], ["N", 0.3333, 0.5, 0.2308], ["N", 0.5, 0.8333, 0.2308], ["N", 0.5, 0.3333, 0.2308], ["N", 0.6667, 0.6667, 0.2308], ["N", 0.8333, 1.0, 0.2308], ["N", 0.6667, 0.1667, 0.2308], ["N", 0.8333, 0.5, 0.2308], ["N", 0.0, 0.8333, 0.2308], ["N", 1.0, 0.3333, 0.2308], ["H", 0.3333, 1.0, 0.2521], ["H", 0.1667, 0.1667, 0.2521], ["H", 0.3333, 0.5, 0.2521], ["H", 0.5, 0.8333, 0.2521], ["H", 0.6667, 0.6667, 0.2521], ["H", 0.6667, 0.1667, 0.2521], ["H", 0.8333, 0.5, 0.2521], ["H", 0.0, 0.8333, 0.2521], ["H", 1.0, 0.3333, 0.2521], ["Si", 0.043, 0.3665, 0.9488], ["Si", 0.6367, 0.0538, 0.8997], ["N", 0.4151, 0.7619, 0.8637], ["N", 0.6739, 0.0862, 0.6821], ["N", 0.6792, 0.5271, 0.9111], ["N", 0.9206, 0.3521, 0.6729], ["N", 0.3142, 0.8347, 0.7653], ["Si", 0.4315, 0.5326, 0.7934], ["N", 0.8178, 0.8845, 0.7684], ["N", 0.9027, 0.4639, 0.82], ["Si", 0.5513, 0.1332, 0.6977], ["Si", 0.125, 0.2978, 0.787], ["Si", 0.8719, 0.2526, 0.8993], ["Si", 0.0375, 0.1771, 0.6367], ["Si", 0.3157, 0.6249, 0.6913], ["N", 0.8663, 0.2782, 0.8645], ["Si", 0.9862, 0.8451, 0.7357], ["Si", 0.2506, 0.2605, 0.8869], ["Si", 0.4848, 0.914, 0.849], ["N", 0.0073, 0.7096, 0.8322], ["N", 0.4642, 0.9397, 0.8161], ["N", 0.9376, 0.5487, 0.8849], ["N", 0.596, 0.9523, 0.7698], ["Si", 0.8798, 0.757, 0.8299], ["Si", 0.5, 0.4991, 0.9221], ["Si", 0.631, 0.4875, 0.8387], ["N", 0.961, 0.4283, 0.7219], ["Si", 0.7028, 0.5251, 0.9491], ["N", 0.6972, 0.379, 0.9615], ["N", 0.0584, 0.1326, 0.7721], ["N", 0.16, 0.3143, 0.959], ["Si", 0.8307, 0.049, 0.9497], ["N", 0.3789, 0.7353, 0.9612], ["Si", 0.5686, 0.9096, 0.6989], ["N", 0.9483, 0.9969, 0.9583], ["Si", 0.7335, 0.957, 0.7485], ["Al", 0.6261, 0.2929, 0.7509], ["N", 0.7922, 0.3776, 0.7684], ["Si", 0.5196, 0.3929, 0.6989], ["N", 0.0246, 0.3773, 0.9126], ["Si", 0.1232, 0.7758, 0.6895], ["Si", 0.3321, 0.1291, 0.6619], ["N", 0.9952, 0.9949, 0.6257], ["Si", 0.9408, 0.6108, 0.8007], ["N", 0.5668, 0.6341, 0.7706], ["N", 0.9556, 0.4951, 0.626], ["Si", 0.8683, 0.3251, 0.639], ["N", 0.2787, 0.0954, 0.628], ["N", 0.3513, 0.6395, 0.626], ["N", 0.6925, 0.2579, 0.6303], ["Si", 0.9819, 0.9635, 0.7847], ["N", 0.0256, 0.0002, 0.7208], ["Si", 0.7403, 0.7017, 0.7686], ["Si", 0.9873, 0.5609, 0.8497], ["Si", 0.8044, 0.6757, 0.6937], ["N", 0.3578, 0.2694, 0.6816], ["Si", 0.8515, 0.3288, 0.7972], ["Si", 0.2234, 0.2241, 0.9396], ["N", 0.0884, 0.7876, 0.6257], ["Si", 0.2146, 0.6857, 0.9477], ["N", 0.0691, 0.1533, 0.6713], ["N", 0.2692, 0.1788, 0.8568], ["N", 0.5149, 0.1302, 0.7694], ["N", 0.1569, 0.9528, 0.6729], ["Al", 0.9036, 0.8351, 0.9401], ["Al", 0.8295, 0.8433, 0.6401], ["N", 0.5176, 0.9101, 0.9155], ["N", 0.8016, 0.6545, 0.628], ["N", 0.5017, 0.0444, 0.9611], ["N", 0.2289, 0.6583, 0.9126], ["N", 0.8687, 0.8394, 0.6772], ["N", 0.4751, 0.473, 0.6283], ["N", 0.8574, 0.8469, 0.9027], ["N", 0.0818, 0.5278, 0.9621], ["N", 0.1212, 0.5262, 0.8581], ["Si", 0.1472, 0.7858, 0.7586], ["N", 0.7997, 0.6465, 0.7988], ["Si", 0.9653, 0.4542, 0.7561], ["N", 0.7334, 0.6576, 0.8546], ["N", 0.8167, 0.6988, 0.731], ["N", 0.7201, 0.1884, 0.8141], ["N", 0.6732, 0.9259, 0.963], ["N", 0.1191, 0.137, 0.9103], ["Si", 0.4917, 0.7866, 0.6403], ["N", 0.1085, 0.8014, 0.7236], ["N", 0.3466, 0.6081, 0.7249], ["N", 0.9444, 0.6398, 0.6783], ["Al", 0.8627, 0.2369, 0.7041], ["N", 0.0374, 0.6206, 0.7715], ["N", 0.6596, 0.3633, 0.8547], ["N", 0.2909, 0.4056, 0.7753], ["N", 0.1547, 0.2877, 0.7205], ["N", 0.2922, 0.1377, 0.9598], ["N", 0.5311, 0.9505, 0.6273], ["Si", 0.46, 0.9728, 0.7518], ["N", 0.8945, 0.1894, 0.6269], ["Al", 0.3082, 0.4311, 0.7376], ["N", 0.5444, 0.518, 0.9567], ["N", 0.4785, 0.9829, 0.7171], ["Si", 0.0208, 0.9894, 0.6858], ["Si", 0.9471, 0.6348, 0.6386], ["Si", 0.3094, 0.3289, 0.8385], ["Al", 0.4211, 0.7298, 0.9007], ["Si", 0.5159, 0.8924, 0.9509], ["N", 0.8637, 0.2173, 0.9607], ["Si", 0.0861, 0.5387, 0.8945], ["Si", 0.1259, 0.9489, 0.6356], ["N", 0.7093, 0.2337, 0.9107], ["Si", 0.3192, 0.4751, 0.6377], ["N", 0.4682, 0.1071, 0.6668], ["N", 0.5376, 0.6459, 0.9022], ["N", 0.1723, 0.6503, 0.685], ["Si", 0.5847, 0.0678, 0.7947], ["N", 0.4627, 0.7769, 0.6761], ["Si", 0.71, 0.2291, 0.8488], ["N", 0.8434, 0.6774, 0.9592], ["N", 0.9645, 0.9309, 0.8202], ["N", 0.3583, 0.3383, 0.9157], ["Si", 0.9474, 0.0339, 0.8959], ["Al", 0.4065, 0.7861, 0.7921], ["Si", 0.5966, 0.0993, 0.6472], ["Si", 0.7084, 0.6882, 0.8915], ["N", 0.5933, 0.2898, 0.7125], ["Si", 0.0262, 0.1409, 0.7366], ["N", 0.6469, 0.5495, 0.6779], ["N", 0.4844, 0.4656, 0.7254], ["N", 0.0005, 0.3496, 0.7802], ["N", 0.8574, 0.1172, 0.733], ["N", 0.2706, 0.4086, 0.866], ["Al", 0.5291, 0.6537, 0.7314], ["N", 0.28, 0.4681, 0.6732], ["N", 0.4739, 0.4417, 0.822], ["Al", 0.3073, 0.5907, 0.8473], ["N", 0.0528, 0.8703, 0.7692], ["Al", 0.0554, 0.3121, 0.8547], ["N", 0.6395, 0.845, 0.7219], ["Al", 0.7475, 0.428, 0.8907], ["Si", 0.0009, 0.508, 0.6902], ["Si", 0.6284, 0.5903, 0.6427], ["N", 0.6427, 0.7686, 0.6324], ["Al", 0.0836, 0.0881, 0.8403], ["N", 0.1818, 0.3239, 0.6241], ["Al", 0.6895, 0.2248, 0.95], ["Si", 0.2153, 0.2999, 0.6872], ["N", 0.199, 0.8382, 0.9574], ["N", 0.9818, 0.1169, 0.8655], ["Si", 0.3277, 0.0079, 0.9567], ["N", 0.5982, 0.0641, 0.8654], ["N", 0.8225, 0.0788, 0.9114], ["N", 0.3734, 0.629, 0.8107], ["N", 0.1429, 0.271, 0.8218]]}, "structure_after_r2scan": {"lattice_angstrom": [[9.567, 5.524, 0.0], [-9.567, 5.524, 0.0], [0.0, 0.0, 47.795]], "sites_fractional": [["Ga", 0.9933, 0.4909, 0.587], ["Ga", 0.1553, 0.8137, 0.587], ["Ga", 0.9943, 0.988, 0.5841], ["Ga", 0.1633, 0.3241, 0.5847], ["Ga", 0.3283, 0.6507, 0.587], ["Ga", 0.325, 0.1502, 0.5894], ["Ga", 0.4903, 0.4813, 0.5878], ["Ga", 0.6556, 0.8127, 0.5878], ["Ga", 0.4991, 0.9811, 0.5885], ["Ga", 0.6649, 0.3104, 0.5912], ["Ga", 0.8213, 0.6518, 0.5859], ["Ga", 0.8336, 0.1555, 0.5883], ["N", 0.1626, 0.654, 0.5737], ["N", 0.3288, 0.9836, 0.5754], ["N", 0.1631, 0.1542, 0.5726], ["N", 0.3307, 0.4876, 0.5721], ["N", 0.495, 0.817, 0.5732], ["N", 0.497, 0.315, 0.5764], ["N", 0.6562, 0.6505, 0.5733], ["N", 0.8235, 0.9839, 0.5743], ["N", 0.6639, 0.1499, 0.574], ["N", 0.8215, 0.4848, 0.5739], ["N", 0.991, 0.8192, 0.5724], ["N", 0.9957, 0.3261, 0.5728], ["Ga", 0.1664, 0.665, 0.5328], ["Ga", 0.3333, 0.998, 0.5339], ["Ga", 0.1674, 0.1658, 0.5323], ["Ga", 0.3337, 0.4991, 0.5322], ["Ga", 0.4997, 0.8319, 0.5328], ["Ga", 0.5003, 0.3304, 0.5342], ["Ga", 0.6652, 0.6649, 0.5326], ["Ga", 0.8312, 0.9984, 0.5329], ["Ga", 0.6664, 0.165, 0.5335], ["Ga", 0.831, 0.4972, 0.5331], ["Ga", 0.999, 0.8315, 0.5321], ["Ga", 0.9994, 0.3329, 0.5326], ["N", 0.0, 0.5, 0.5193], ["N", 0.1667, 0.8333, 0.5193], ["N", 0.0, 0.0, 0.5193], ["N", 0.1667, 0.3333, 0.5193], ["N", 0.3333, 0.6667, 0.5193], ["N", 0.3333, 0.1667, 0.5193], ["N", 0.5, 0.5, 0.5193], ["N", 0.6667, 0.8333, 0.5193], ["N", 0.5, 0.0, 0.5193], ["N", 0.6667, 0.3333, 0.5193], ["N", 0.8333, 0.6667, 0.5193], ["N", 0.8333, 0.1667, 0.5193], ["Ga", 0.0, 0.5, 0.4784], ["Ga", 0.1667, 0.8333, 0.4784], ["Ga", 0.0, 0.0, 0.4784], ["Ga", 0.1667, 0.3333, 0.4784], ["Ga", 0.3333, 0.6667, 0.4784], ["Ga", 0.3333, 0.1667, 0.4784], ["Ga", 0.5, 0.5, 0.4784], ["Ga", 0.6667, 0.8333, 0.4784], ["Ga", 0.5, 0.0, 0.4784], ["Ga", 0.6667, 0.3333, 0.4784], ["Ga", 0.8333, 0.6667, 0.4784], ["Ga", 0.8333, 0.1667, 0.4784], ["N", 0.1667, 0.6667, 0.465], ["N", 0.3333, 1.0, 0.465], ["N", 0.1667, 0.1667, 0.465], ["N", 0.3333, 0.5, 0.465], ["N", 0.5, 0.8333, 0.465], ["N", 0.5, 0.3333, 0.465], ["N", 0.6667, 0.6667, 0.465], ["N", 0.8333, 1.0, 0.465], ["N", 0.6667, 0.1667, 0.465], ["N", 0.8333, 0.5, 0.465], ["N", 0.0, 0.8333, 0.465], ["N", 1.0, 0.3333, 0.465], ["Ga", 0.1667, 0.6667, 0.424], ["Ga", 0.3333, 1.0, 0.424], ["Ga", 0.1667, 0.1667, 0.424], ["Ga", 0.3333, 0.5, 0.424], ["Ga", 0.5, 0.8333, 0.424], ["Ga", 0.5, 0.3333, 0.424], ["Ga", 0.6667, 0.6667, 0.424], ["Ga", 0.8333, 1.0, 0.424], ["Ga", 0.6667, 0.1667, 0.424], ["Ga", 0.8333, 0.5, 0.424], ["Ga", 0.0, 0.8333, 0.424], ["Ga", 1.0, 0.3333, 0.424], ["N", 0.0, 0.5, 0.4106], ["N", 0.1667, 0.8333, 0.4106], ["N", 0.0, 0.0, 0.4106], ["N", 0.1667, 0.3333, 0.4106], ["N", 0.3333, 0.6667, 0.4106], ["N", 0.3333, 0.1667, 0.4106], ["N", 0.5, 0.5, 0.4106], ["N", 0.6667, 0.8333, 0.4106], ["N", 0.5, 0.0, 0.4106], ["N", 0.6667, 0.3333, 0.4106], ["N", 0.8333, 0.6667, 0.4106], ["N", 0.8333, 0.1667, 0.4106], ["Ga", 0.0, 0.5, 0.3697], ["Ga", 0.1667, 0.8333, 0.3697], ["Ga", 0.0, 0.0, 0.3697], ["Ga", 0.1667, 0.3333, 0.3697], ["Ga", 0.3333, 0.6667, 0.3697], ["Ga", 0.3333, 0.1667, 0.3697], ["Ga", 0.5, 0.5, 0.3697], ["Ga", 0.6667, 0.8333, 0.3697], ["Ga", 0.5, 0.0, 0.3697], ["Ga", 0.6667, 0.3333, 0.3697], ["Ga", 0.8333, 0.6667, 0.3697], ["Ga", 0.8333, 0.1667, 0.3697], ["N", 0.1667, 0.6667, 0.3563], ["N", 0.3333, 1.0, 0.3563], ["N", 0.1667, 0.1667, 0.3563], ["N", 0.3333, 0.5, 0.3563], ["N", 0.5, 0.8333, 0.3563], ["N", 0.5, 0.3333, 0.3563], ["N", 0.6667, 0.6667, 0.3563], ["N", 0.8333, 1.0, 0.3563], ["N", 0.6667, 0.1667, 0.3563], ["N", 0.8333, 0.5, 0.3563], ["N", 0.0, 0.8333, 0.3563], ["N", 1.0, 0.3333, 0.3563], ["H", 0.3333, 1.0, 0.3349], ["H", 0.1667, 0.1667, 0.3349], ["H", 0.3333, 0.5, 0.3349], ["H", 0.5, 0.8333, 0.3349], ["H", 0.6667, 0.6667, 0.3349], ["H", 0.6667, 0.1667, 0.3349], ["H", 0.8333, 0.5, 0.3349], ["H", 0.0, 0.8333, 0.3349], ["H", 1.0, 0.3333, 0.3349], ["Ga", 0.0135, 0.516, 0.9999], ["Ga", 0.1686, 0.839, 0.9998], ["Ga", 0.9997, 0.012, 0.9976], ["Ga", 0.1739, 0.3431, 0.999], ["Ga", 0.3461, 0.6836, 0.0], ["Ga", 0.3344, 0.1811, 0.0003], ["Ga", 0.5073, 0.5151, 0.9958], ["Ga", 0.6744, 0.8538, 0.9999], ["Ga", 0.5075, 0.0176, 0.0033], ["Ga", 0.6758, 0.3559, 0.0007], ["Ga", 0.8422, 0.6815, 0.9988], ["Ga", 0.8445, 0.1862, 0.0022], ["N", 0.1776, 0.6814, 0.0143], ["N", 0.3352, 0.0117, 0.0132], ["N", 0.167, 0.1745, 0.0133], ["N", 0.3415, 0.5121, 0.0116], ["N", 0.5081, 0.8499, 0.015], ["N", 0.5027, 0.3464, 0.0128], ["N", 0.6722, 0.6817, 0.012], ["N", 0.8406, 0.0163, 0.0145], ["N", 0.6751, 0.1849, 0.0137], ["N", 0.8467, 0.5174, 0.0139], ["N", 0.0071, 0.8483, 0.0122], ["N", 0.0116, 0.3489, 0.0143], ["Ga", 0.1679, 0.6682, 0.0545], ["Ga", 0.3324, 0.0009, 0.0545], ["Ga", 0.1656, 0.167, 0.054], ["Ga", 0.3351, 0.5013, 0.0533], ["Ga", 0.5011, 0.8345, 0.055], ["Ga", 0.5001, 0.3354, 0.0538], ["Ga", 0.6669, 0.6681, 0.0532], ["Ga", 0.8344, 0.0014, 0.0546], ["Ga", 0.6684, 0.1694, 0.0548], ["Ga", 0.8359, 0.5028, 0.0543], ["Ga", 0.0005, 0.8353, 0.0536], ["Ga", 0.0024, 0.3358, 0.0546], ["N", 0.0, 0.5, 0.0677], ["N", 0.1667, 0.8333, 0.0677], ["N", 0.0, 0.0, 0.0677], ["N", 0.1667, 0.3333, 0.0677], ["N", 0.3333, 0.6667, 0.0677], ["N", 0.3333, 0.1667, 0.0677], ["N", 0.5, 0.5, 0.0677], ["N", 0.6667, 0.8333, 0.0677], ["N", 0.5, 0.0, 0.0677], ["N", 0.6667, 0.3333, 0.0677], ["N", 0.8333, 0.6667, 0.0677], ["N", 0.8333, 0.1667, 0.0677], ["Ga", 0.0, 0.5, 0.1087], ["Ga", 0.1667, 0.8333, 0.1087], ["Ga", 0.0, 0.0, 0.1087], ["Ga", 0.1667, 0.3333, 0.1087], ["Ga", 0.3333, 0.6667, 0.1087], ["Ga", 0.3333, 0.1667, 0.1087], ["Ga", 0.5, 0.5, 0.1087], ["Ga", 0.6667, 0.8333, 0.1087], ["Ga", 0.5, 0.0, 0.1087], ["Ga", 0.6667, 0.3333, 0.1087], ["Ga", 0.8333, 0.6667, 0.1087], ["Ga", 0.8333, 0.1667, 0.1087], ["N", 0.1667, 0.6667, 0.1221], ["N", 0.3333, 1.0, 0.1221], ["N", 0.1667, 0.1667, 0.1221], ["N", 0.3333, 0.5, 0.1221], ["N", 0.5, 0.8333, 0.1221], ["N", 0.5, 0.3333, 0.1221], ["N", 0.6667, 0.6667, 0.1221], ["N", 0.8333, 1.0, 0.1221], ["N", 0.6667, 0.1667, 0.1221], ["N", 0.8333, 0.5, 0.1221], ["N", 0.0, 0.8333, 0.1221], ["N", 1.0, 0.3333, 0.1221], ["Ga", 0.1667, 0.6667, 0.163], ["Ga", 0.3333, 1.0, 0.163], ["Ga", 0.1667, 0.1667, 0.163], ["Ga", 0.3333, 0.5, 0.163], ["Ga", 0.5, 0.8333, 0.163], ["Ga", 0.5, 0.3333, 0.163], ["Ga", 0.6667, 0.6667, 0.163], ["Ga", 0.8333, 1.0, 0.163], ["Ga", 0.6667, 0.1667, 0.163], ["Ga", 0.8333, 0.5, 0.163], ["Ga", 0.0, 0.8333, 0.163], ["Ga", 1.0, 0.3333, 0.163], ["N", 0.0, 0.5, 0.1764], ["N", 0.1667, 0.8333, 0.1764], ["N", 0.0, 0.0, 0.1764], ["N", 0.1667, 0.3333, 0.1764], ["N", 0.3333, 0.6667, 0.1764], ["N", 0.3333, 0.1667, 0.1764], ["N", 0.5, 0.5, 0.1764], ["N", 0.6667, 0.8333, 0.1764], ["N", 0.5, 0.0, 0.1764], ["N", 0.6667, 0.3333, 0.1764], ["N", 0.8333, 0.6667, 0.1764], ["N", 0.8333, 0.1667, 0.1764], ["Ga", 0.0, 0.5, 0.2174], ["Ga", 0.1667, 0.8333, 0.2174], ["Ga", 0.0, 0.0, 0.2174], ["Ga", 0.1667, 0.3333, 0.2174], ["Ga", 0.3333, 0.6667, 0.2174], ["Ga", 0.3333, 0.1667, 0.2174], ["Ga", 0.5, 0.5, 0.2174], ["Ga", 0.6667, 0.8333, 0.2174], ["Ga", 0.5, 0.0, 0.2174], ["Ga", 0.6667, 0.3333, 0.2174], ["Ga", 0.8333, 0.6667, 0.2174], ["Ga", 0.8333, 0.1667, 0.2174], ["N", 0.1667, 0.6667, 0.2308], ["N", 0.3333, 1.0, 0.2308], ["N", 0.1667, 0.1667, 0.2308], ["N", 0.3333, 0.5, 0.2308], ["N", 0.5, 0.8333, 0.2308], ["N", 0.5, 0.3333, 0.2308], ["N", 0.6667, 0.6667, 0.2308], ["N", 0.8333, 1.0, 0.2308], ["N", 0.6667, 0.1667, 0.2308], ["N", 0.8333, 0.5, 0.2308], ["N", 0.0, 0.8333, 0.2308], ["N", 1.0, 0.3333, 0.2308], ["H", 0.3333, 1.0, 0.2521], ["H", 0.1667, 0.1667, 0.2521], ["H", 0.3333, 0.5, 0.2521], ["H", 0.5, 0.8333, 0.2521], ["H", 0.6667, 0.6667, 0.2521], ["H", 0.6667, 0.1667, 0.2521], ["H", 0.8333, 0.5, 0.2521], ["H", 0.0, 0.8333, 0.2521], ["H", 1.0, 0.3333, 0.2521], ["Si", 0.04, 0.3669, 0.9487], ["Si", 0.6322, 0.0538, 0.8995], ["N", 0.4085, 0.763, 0.8638], ["N", 0.6713, 0.0846, 0.6822], ["N", 0.6764, 0.5279, 0.911], ["N", 0.9182, 0.3505, 0.6731], ["N", 0.3105, 0.8328, 0.7654], ["Si", 0.4284, 0.5331, 0.7932], ["N", 0.8161, 0.8845, 0.7682], ["N", 0.8995, 0.4622, 0.8201], ["Si", 0.5491, 0.1322, 0.6976], ["Si", 0.1218, 0.2978, 0.787], ["Si", 0.8676, 0.2516, 0.899], ["Si", 0.0373, 0.1763, 0.6368], ["Si", 0.3134, 0.6235, 0.6914], ["N", 0.8609, 0.2744, 0.8643], ["Si", 0.9849, 0.8459, 0.7358], ["Si", 0.25, 0.2657, 0.8868], ["Si", 0.4782, 0.9142, 0.8489], ["N", 0.003, 0.7079, 0.8322], ["N", 0.4587, 0.939, 0.8161], ["N", 0.9338, 0.5469, 0.8848], ["N", 0.5908, 0.95, 0.7702], ["Si", 0.8773, 0.7575, 0.8297], ["Si", 0.4998, 0.5021, 0.922], ["Si", 0.6277, 0.4883, 0.8387], ["N", 0.9575, 0.4273, 0.7218], ["Si", 0.702, 0.5261, 0.9489], ["N", 0.6962, 0.3797, 0.9614], ["N", 0.057, 0.1331, 0.7721], ["N", 0.1571, 0.3149, 0.959], ["Si", 0.8278, 0.0493, 0.9494], ["N", 0.3762, 0.7352, 0.9611], ["Si", 0.5659, 0.9082, 0.699], ["N", 0.945, 0.9969, 0.9583], ["Si", 0.7306, 0.9564, 0.7486], ["Al", 0.6217, 0.2917, 0.7508], ["N", 0.7881, 0.3767, 0.7685], ["Si", 0.5177, 0.3926, 0.699], ["N", 0.0195, 0.3763, 0.9127], ["Si", 0.121, 0.7739, 0.6896], ["Si", 0.3316, 0.1288, 0.6619], ["N", 0.9949, 0.9937, 0.6257], ["Si", 0.9362, 0.6089, 0.8006], ["N", 0.5644, 0.6349, 0.7705], ["N", 0.9551, 0.4943, 0.6261], ["Si", 0.8678, 0.3241, 0.6392], ["N", 0.2779, 0.0944, 0.6279], ["N", 0.3512, 0.639, 0.626], ["N", 0.6921, 0.2561, 0.6301], ["Si", 0.9801, 0.964, 0.7846], ["N", 0.0251, 0.0007, 0.7207], ["Si", 0.7382, 0.7019, 0.7682], ["Si", 0.9836, 0.5599, 0.8495], ["Si", 0.8025, 0.6751, 0.6939], ["N", 0.3563, 0.2683, 0.6818], ["Si", 0.8468, 0.3269, 0.7972], ["Si", 0.2217, 0.2262, 0.9394], ["N", 0.0875, 0.7863, 0.6259], ["Si", 0.2117, 0.6855, 0.9475], ["N", 0.0694, 0.1525, 0.6713], ["N", 0.2669, 0.1821, 0.857], ["N", 0.5106, 0.1292, 0.7692], ["N", 0.1568, 0.9514, 0.673], ["Al", 0.8993, 0.8352, 0.94], ["Al", 0.8292, 0.8417, 0.6403], ["N", 0.5134, 0.911, 0.9155], ["N", 0.8005, 0.6529, 0.628], ["N", 0.4995, 0.0452, 0.961], ["N", 0.2259, 0.6566, 0.9126], ["N", 0.8696, 0.8386, 0.6772], ["N", 0.475, 0.473, 0.6282], ["N", 0.8566, 0.848, 0.9027], ["N", 0.079, 0.5282, 0.9621], ["N", 0.1172, 0.5239, 0.8581], ["Si", 0.1435, 0.7841, 0.7587], ["N", 0.7976, 0.6481, 0.7986], ["Si", 0.9607, 0.4527, 0.7561], ["N", 0.731, 0.6584, 0.8545], ["N", 0.8151, 0.6986, 0.7311], ["N", 0.7146, 0.1868, 0.8142], ["N", 0.6706, 0.925, 0.9628], ["N", 0.1175, 0.1409, 0.9102], ["Si", 0.491, 0.7857, 0.6405], ["N", 0.1068, 0.8016, 0.7237], ["N", 0.3427, 0.6076, 0.7252], ["N", 0.9426, 0.6384, 0.6783], ["Al", 0.8587, 0.2364, 0.7045], ["N", 0.0325, 0.6192, 0.7714], ["N", 0.6553, 0.3632, 0.8549], ["N", 0.2878, 0.4058, 0.7753], ["N", 0.1531, 0.2869, 0.7205], ["N", 0.2907, 0.1388, 0.9596], ["N", 0.5307, 0.9494, 0.6274], ["Si", 0.4557, 0.9717, 0.7518], ["N", 0.8943, 0.1885, 0.6269], ["Al", 0.3048, 0.431, 0.7377], ["N", 0.5443, 0.5199, 0.9567], ["N", 0.4768, 0.9823, 0.7171], ["Si", 0.0211, 0.9895, 0.6859], ["Si", 0.9465, 0.6337, 0.6388], ["Si", 0.3071, 0.3313, 0.8384], ["Al", 0.4181, 0.7303, 0.9005], ["Si", 0.5129, 0.8922, 0.9508], ["N", 0.8614, 0.218, 0.9606], ["Si", 0.0823, 0.5375, 0.8944], ["Si", 0.1257, 0.9479, 0.6358], ["N", 0.7052, 0.2334, 0.9104], ["Si", 0.3191, 0.4746, 0.6378], ["N", 0.4678, 0.1072, 0.6666], ["N", 0.5372, 0.6494, 0.9023], ["N", 0.1699, 0.6487, 0.685], ["Si", 0.5788, 0.067, 0.7947], ["N", 0.4609, 0.7755, 0.6762], ["Si", 0.704, 0.2288, 0.8486], ["N", 0.8436, 0.6777, 0.9591], ["N", 0.9633, 0.9319, 0.8202], ["N", 0.3559, 0.3419, 0.9159], ["Si", 0.9457, 0.0349, 0.8957], ["Al", 0.4066, 0.7874, 0.7918], ["Si", 0.5961, 0.098, 0.6473], ["Si", 0.7068, 0.6898, 0.8912], ["N", 0.5901, 0.2881, 0.7126], ["Si", 0.0237, 0.1405, 0.7366], ["N", 0.6459, 0.5489, 0.6779], ["N", 0.4813, 0.4651, 0.7254], ["N", 0.9959, 0.3477, 0.7803], ["N", 0.8547, 0.116, 0.733], ["N", 0.2737, 0.4146, 0.866], ["Al", 0.525, 0.6533, 0.7314], ["N", 0.279, 0.4673, 0.6732], ["N", 0.471, 0.4419, 0.8218], ["Al", 0.304, 0.5913, 0.8472], ["N", 0.0523, 0.8717, 0.7692], ["Al", 0.0487, 0.3104, 0.854], ["N", 0.637, 0.8442, 0.722], ["Al", 0.7441, 0.4274, 0.8905], ["Si", 0.9985, 0.5064, 0.6902], ["Si", 0.6277, 0.5895, 0.6428], ["N", 0.6422, 0.7678, 0.6325], ["Al", 0.0823, 0.089, 0.8404], ["N", 0.1815, 0.3233, 0.6241], ["Al", 0.6875, 0.2252, 0.9497], ["Si", 0.2146, 0.2993, 0.6873], ["N", 0.1992, 0.8395, 0.9575], ["N", 0.9776, 0.1164, 0.8652], ["Si", 0.3261, 0.009, 0.9563], ["N", 0.5916, 0.0641, 0.8655], ["N", 0.8183, 0.0783, 0.9112], ["N", 0.3727, 0.6309, 0.8109], ["N", 0.1396, 0.2714, 0.8219]]}, "definitions": "The barrier for holes is the channel's valence edge less the insulator's, and that for electrons is the insulator's conduction edge less the channel's. By our own rule, the glass's valence edge passes over one filled level for every 20 anions, which in oxides usually puts it 0.2 to 0.7 eV under the highest, and with nitrogen can put it further. Its conduction edge passes over up to as many empty levels that are spread over fewer than ten atoms.", "run_times": ["r²SCAN and HSE06 on the channel's crystal (4 atoms): 11 s on 16 vCPUs (Intel Xeon).", "melt, quench and vibrations of the glass with PET-MAD, 6 runs (136 atoms): 3,605 to 3,691 s each on 4 vCPUs (AMD EPYC).", "r²SCAN relaxation of the glass in the DFT code, 5 runs (136 atoms): 85 to 642 s each on 16 vCPUs (AMD EPYC, Intel Xeon).", "levels of the glass in the DFT code, once with HSE06 and twice with dielectric-dependent PBE0, 5 runs (136 atoms): 170 to 253 s each on 16 vCPUs (AMD EPYC).", "r²SCAN relaxation of the glass in the DFT code, with no result: 170 s on 16 vCPUs (AMD EPYC).", "melt and quench of the insulator on the channel with PET-MAD, 10 runs (319 atoms): 1,586 to 2,080 s each on 16 vCPUs (AMD EPYC).", "r²SCAN relaxation of the stack in the DFT code, 10 runs (409 atoms): 298 to 858 s each on 16 vCPUs (Intel Xeon)."]}